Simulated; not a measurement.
{"material": "amorphous SiO₂/largely crystalline HfO₂ with an oxide layer of Mo, at 10.9×10¹⁴ cations/cm²", "family": "thinner and thicker dipole layers between amorphous silica and largely crystalline hafnia", "design": {"dopant": "Mo", "codopant": null, "share": 50, "cations": 12}, "added_cations_1e14_per_cm2": {"Mo": 10.88}, "method": "Learned potentials made this structure. NEP89 quenched the two films, and PET-MAD relaxed them, and then, with every mass set to 25 u, melted the middle of the stack at 5000 K, held it at 3200 K for 4.5 ps, cooled it to 1400 K in 9 ps and then to 100 K, and relaxed it. r²SCAN at 500 eV (PAW, Γ point, dipole correction) then relaxed it for up to 12 steps, towards 0.12 eV/Å. Atoms tagged 0 stayed where the potentials put them, and those tagged 2 moved as one body. The undoped stacks' and crystalline oxides' values were calculated beforehand in the DFT code, with the same PAW files. A threshold shift is the vacuum step of a blank, which is the same stack with a layer of HfO₂, less this stack's. The blank's layer has as many cations as this one. What HSE06 adds to the blank is taken from a blank with eight. No cell was tested for whether bonds still join the silica to the hafnia.", "check_against_measurements": "At this dose the method failed its check. With La, Al and Y, mean shifts from the blank were 0.37 V off, where predicting no shift gives 0.29, though the three came out in the measured order. From the stack with no layer, which wasn't the check's zero, they were 0.20 V off. The measured values were interpolated or scaled from other doses, and the other elements and quantities are unchecked at this one. No measured shift was compared for Mo.", "limits": "There is no silicon channel, gate metal or fixed charge, and the layer was put at the interface by hand. The potentials have no explicit long-range electrostatics. PET-MAD's energies favour large dipoles more than r²SCAN's do, so it probably exaggerates differences between layers. The slab's free faces can set its gap. The melt's height is fixed by an assumed volume for each oxide, which the added thickness mostly repeats.", "note": "This is one small glass. Its step scatters from glass to glass by 0.6 to 1.2 V, depending on the layer, so only the mean of many is a prediction. A state's shares are as the DFT code divides it among the atoms, and another division would give other shares.", "zero_of_the_shifts": "The blank only adds HfO₂ to HfO₂, which should shift nothing, yet its vacuum step lies 0.41 ± 0.05 V from that of the stack with no layer, for an unknown cause. So the zero of these shifts is unsure by about that much, and those from the blank were mostly more negative than the measured ones.", "threshold_shift_of_all_cells_V": {"mean": -0.455, "standard_error": 0.092, "cells": 126, "mean_from_the_stack_with_no_layer": -0.041}, "r2SCAN": {"vacuum_step_hafnia_less_silica_eV": -2.955, "slab_gap_eV": 1.591, "highest_filled_state_shares": {"Si": 0.0, "O": 0.97, "Hf": 0.0, "Mo": 0.03}, "lowest_empty_state_shares": {"Si": 0.0, "O": 0.38, "Hf": 0.04, "Mo": 0.58}, "threshold_shift_V": 1.372, "largest_force_left_eV_per_angstrom": 1.121, "dopants": {"Mo": {"effective_coordination_number": 3.8, "oxygen_bond_angstrom": 1.779, "share_of_its_oxygens_on_Si": 0.05, "share_of_its_oxygens_on_Hf": 0.37}}, "Si_O_Si_bridges": 47, "oxygens_on_one_Si": 2, "O_O_bonds": 0}, "structure_from_the_learned_potentials": {"cell_angstrom": [10.5, 10.5, 33.0], "elements": "Si Si O O O O O Si O O Si O O O Si O O O Si O O Si Si O O O O Si O O O O Si O Si O Si O Si O O O O O Si O Si Si Si O O Si Si O O O O O O Si O O O O O Si O Si Si O Si O O O O Hf O Hf Hf Hf O O O O O O Hf Hf Hf O O O Hf Hf Hf O O O O O Hf O O O O Hf Hf O O Hf O Hf O O O Hf Hf O O O Hf Hf O O Hf O Hf Hf O Hf O Hf O O O O O O O O O O O O O Mo O O O O O O O O O O Mo O O Mo O O O O O O Mo Mo O O O Mo O O O O O Mo Mo O O Mo O Mo O O O Mo Mo O O O", "tags": "000111010100000011001001000110110001111011011111100000000101101100010110222122122112112112122112112122221111222212121212121111222122111111112222111111111111111111111111111111111111111111111111", "positions_angstrom": [[7.484, 8.54, 6.204], [7.099, 0.85, 6.193], [1.597, 6.34, 5.862], [5.172, 0.433, 12.043], [5.333, 4.338, 12.1], [8.337, 9.58, 11.597], [4.735, 9.194, 8.87], [1.945, 8.956, 11.648], [6.748, 2.186, 5.326], [10.039, 0.93, 11.183], [2.865, 2.581, 6.329], [6.34, 3.605, 7.437], [8.898, 7.745, 6.251], [1.711, 3.65, 5.892], [1.023, 4.974, 6.503], [5.766, 0.5, 7.092], [2.742, 5.027, 12.423], [8.118, 4.384, 11.82], [5.43, 6.338, 5.968], [4.28, 2.982, 5.689], [6.63, 2.414, 10.92], [6.027, 9.98, 8.343], [9.657, 0.68, 8.023], [0.072, 3.336, 11.276], [5.428, 6.012, 7.583], [2.886, 7.628, 7.819], [1.308, 4.886, 8.105], [3.766, 3.915, 11.85], [1.587, 6.224, 10.335], [9.919, 5.189, 6.312], [6.63, 0.176, 9.679], [0.088, 5.632, 12.389], [6.574, 5.019, 8.22], [10.076, 2.051, 8.817], [5.82, 3.424, 5.896], [1.823, 1.781, 10.092], [5.731, 1.105, 10.659], [8.579, 5.121, 18.272], [1.612, 6.102, 11.974], [6.456, 7.503, 5.538], [4.404, 1.405, 9.785], [9.71, 5.237, 9.92], [7.07, 8.876, 7.752], [2.042, 7.575, 12.515], [6.657, 4.007, 11.2], [6.491, 4.814, 9.797], [9.667, 4.666, 11.437], [3.762, 0.837, 12.801], [9.665, 9.932, 10.724], [3.097, 2.569, 7.928], [2.08, 8.963, 5.732], [1.762, 10.338, 6.563], [2.645, 7.499, 6.214], [8.332, 1.097, 7.212], [2.472, 10.2, 8.007], [7.482, 9.965, 5.392], [10.321, 6.966, 8.262], [2.703, 8.757, 10.245], [4.007, 6.961, 5.525], [0.534, 5.837, 9.191], [2.596, 10.257, 12.372], [2.395, 1.121, 5.808], [9.479, 9.975, 9.113], [3.516, 3.824, 10.231], [0.201, 0.15, 6.892], [9.241, 6.435, 7.141], [7.943, 5.784, 7.832], [0.258, 2.073, 10.319], [3.154, 8.936, 8.74], [0.376, 9.01, 11.226], [3.187, 2.415, 9.504], [5.884, 4.93, 5.24], [5.616, 4.156, 25.744], [5.618, 7.656, 25.737], [8.144, 0.663, 25.938], [0.176, 7.898, 23.692], [8.141, 7.661, 25.935], [4.36, 0.656, 27.321], [5.568, 0.675, 23.674], [9.609, 4.159, 27.333], [2.89, 7.653, 25.928], [3.663, 6.989, 17.573], [7.394, 1.897, 20.369], [0.369, 0.669, 25.74], [1.442, 5.065, 17.458], [1.206, 0.979, 15.261], [4.361, 4.154, 27.326], [7.97, 2.485, 22.313], [5.3, 7.664, 23.617], [5.65, 2.408, 27.701], [6.612, 4.133, 22.212], [0.365, 4.156, 25.75], [9.61, 7.659, 27.322], [5.248, 4.194, 23.683], [7.739, 5.85, 22.147], [3.21, 2.402, 27.756], [7.945, 6.313, 13.673], [1.223, 4.036, 22.213], [0.401, 9.411, 27.684], [2.122, 9.42, 20.083], [1.778, 9.407, 26.217], [0.367, 7.655, 25.739], [2.894, 0.659, 25.93], [3.211, 9.404, 27.742], [9.598, 2.48, 23.813], [0.273, 0.714, 23.474], [2.797, 9.238, 22.067], [4.091, 5.922, 23.938], [8.46, 5.914, 27.754], [9.613, 0.66, 27.324], [5.62, 0.666, 25.742], [1.774, 2.406, 26.23], [7.088, 2.992, 17.276], [5.649, 9.407, 27.688], [3.913, 7.496, 22.052], [7.026, 5.909, 26.226], [2.695, 5.948, 22.338], [8.141, 4.16, 25.947], [1.55, 2.459, 24.077], [3.211, 5.909, 27.752], [3.0, 2.38, 22.324], [7.028, 9.411, 26.225], [4.254, 9.588, 23.492], [9.514, 9.651, 23.653], [8.015, 9.07, 22.26], [7.285, 6.798, 16.484], [4.358, 7.654, 27.316], [1.773, 5.904, 26.229], [8.462, 9.41, 27.753], [9.025, 0.464, 19.977], [0.4, 5.911, 27.7], [7.026, 2.41, 26.232], [1.899, 0.63, 22.239], [7.192, 0.526, 22.416], [3.595, 4.308, 18.606], [4.511, 9.759, 20.76], [1.261, 5.828, 24.033], [6.681, 5.922, 24.05], [6.717, 9.28, 24.11], [8.958, 7.292, 22.952], [8.462, 2.409, 27.76], [5.649, 5.908, 27.693], [0.402, 2.406, 27.703], [2.89, 4.155, 25.944], [1.414, 7.669, 22.167], [5.338, 7.352, 16.608], [5.002, 7.239, 14.96], [9.69, 1.386, 21.67], [9.514, 9.362, 21.002], [0.808, 3.686, 19.577], [4.906, 1.511, 21.82], [4.221, 2.365, 23.961], [7.536, 9.05, 14.498], [8.717, 8.31, 18.143], [2.433, 3.303, 14.933], [10.483, 0.015, 18.554], [8.225, 7.361, 14.958], [8.585, 4.095, 20.796], [7.202, 9.875, 20.123], [2.642, 1.777, 15.604], [4.405, 2.428, 16.706], [1.537, 9.44, 24.061], [5.491, 9.008, 16.861], [1.069, 7.622, 18.201], [2.344, 6.019, 20.188], [5.332, 5.072, 16.672], [8.047, 3.561, 19.116], [1.392, 9.434, 18.493], [9.259, 4.813, 23.22], [6.194, 3.973, 19.315], [3.47, 2.399, 12.379], [7.907, 6.907, 18.657], [9.148, 2.262, 18.677], [6.575, 7.58, 22.045], [8.344, 6.729, 20.382], [2.532, 9.961, 17.356], [9.884, 7.392, 15.268], [2.249, 3.082, 18.927], [5.431, 3.584, 17.536], [7.648, 1.353, 13.503], [1.919, 2.072, 17.513], [0.254, 4.022, 23.703], [9.924, 10.388, 13.841], [5.709, 0.488, 20.35], [2.884, 2.088, 20.255], [6.811, 2.436, 24.092], [3.802, 4.232, 22.109], [2.283, 6.193, 18.406], [8.32, 10.315, 13.358], [3.845, 0.863, 14.415], [5.243, 1.169, 18.879], [6.17, 7.088, 18.697]]}, "structure_after_r2SCAN": {"cell_angstrom": [10.5, 10.5, 33.0], "elements": "Si Si O O O O O Si O O Si O O O Si O O O Si O O Si Si O O O O Si O O O O Si O Si O Si O Si O O O O O Si O Si Si Si O O Si Si O O O O O O Si O O O O O Si O Si Si O Si O O O O Hf O Hf Hf Hf O O O O O O Hf Hf Hf O O O Hf Hf Hf O O O O O Hf O O O O Hf Hf O O Hf O Hf O O O Hf Hf O O O Hf Hf O O Hf O Hf Hf O Hf O Hf O O O O O O O O O O O O O Mo O O O O O O O O O O Mo O O Mo O O O O O O Mo Mo O O O Mo O O O O O Mo Mo O O Mo O Mo O O O Mo Mo O O O", "tags": "000111010100000011001001000110110001111011011111100000000101101100010110222122122112112112122112112122221111222212121212121111222122111111112222111111111111111111111111111111111111111111111111", "positions_angstrom": [[7.484, 8.54, 6.204], [7.099, 0.85, 6.193], [1.597, 6.34, 5.862], [5.176, 0.439, 12.04], [5.292, 4.356, 12.107], [8.403, 9.285, 11.61], [4.735, 9.194, 8.87], [1.972, 8.951, 11.646], [6.748, 2.186, 5.326], [9.963, 0.897, 11.199], [2.865, 2.581, 6.329], [6.34, 3.605, 7.437], [8.898, 7.745, 6.251], [1.711, 3.65, 5.892], [1.023, 4.974, 6.503], [5.766, 0.5, 7.092], [2.685, 4.996, 12.458], [8.064, 4.493, 11.822], [5.43, 6.338, 5.968], [4.28, 2.982, 5.689], [6.63, 2.422, 10.98], [6.027, 9.98, 8.343], [9.657, 0.68, 8.023], [-0.014, 3.305, 11.308], [5.428, 6.012, 7.583], [2.886, 7.628, 7.819], [1.308, 4.886, 8.105], [3.729, 3.89, 11.894], [1.574, 6.217, 10.341], [9.919, 5.189, 6.312], [6.628, 0.191, 9.682], [0.05, 5.657, 12.383], [6.574, 5.019, 8.22], [10.076, 2.051, 8.817], [5.82, 3.424, 5.896], [1.785, 1.769, 10.127], [5.729, 1.116, 10.665], [8.674, 4.145, 18.762], [1.594, 6.101, 11.973], [6.456, 7.503, 5.538], [4.391, 1.422, 9.808], [9.712, 5.219, 9.913], [7.07, 8.876, 7.752], [2.048, 7.567, 12.518], [6.619, 4.026, 11.206], [6.451, 4.799, 9.793], [9.634, 4.672, 11.432], [3.783, 0.809, 12.823], [9.655, 9.888, 10.733], [3.097, 2.569, 7.928], [2.08, 8.963, 5.732], [1.762, 10.338, 6.563], [2.645, 7.499, 6.214], [8.332, 1.097, 7.212], [2.472, 10.2, 8.007], [7.482, 9.965, 5.392], [10.321, 6.966, 8.262], [2.734, 8.745, 10.254], [4.007, 6.961, 5.525], [0.531, 5.83, 9.183], [2.593, 10.266, 12.372], [2.395, 1.121, 5.808], [9.463, 9.979, 9.121], [3.455, 3.781, 10.288], [0.201, 0.15, 6.892], [9.241, 6.435, 7.141], [7.943, 5.784, 7.832], [0.207, 2.043, 10.344], [3.154, 8.936, 8.74], [0.421, 9.021, 11.197], [3.147, 2.394, 9.507], [5.884, 4.93, 5.24], [5.79, 3.147, 26.334], [5.792, 6.647, 26.327], [8.317, -0.347, 26.528], [0.389, 6.863, 24.282], [8.314, 6.652, 26.525], [4.533, -0.353, 27.911], [5.781, -0.326, 24.241], [9.783, 3.149, 27.923], [3.063, 6.644, 26.518], [3.799, 5.905, 18.117], [7.464, 0.941, 21.003], [0.543, -0.34, 26.33], [1.678, 3.904, 18.06], [1.822, -0.468, 15.777], [4.535, 3.145, 27.917], [8.158, 1.494, 22.893], [5.48, 6.657, 24.193], [5.823, 1.399, 28.291], [6.795, 3.145, 22.791], [0.539, 3.147, 26.34], [9.783, 6.65, 27.912], [5.44, 3.18, 24.266], [7.934, 4.852, 22.71], [3.384, 1.393, 28.346], [8.392, 4.807, 14.549], [1.374, 3.032, 22.759], [0.575, 8.402, 28.274], [1.977, 8.337, 20.795], [1.952, 8.398, 26.807], [0.541, 6.646, 26.33], [3.067, -0.35, 26.521], [3.384, 8.395, 28.332], [9.807, 1.466, 24.393], [0.461, -0.279, 24.037], [2.971, 8.225, 22.618], [4.275, 4.926, 24.507], [8.634, 4.905, 28.345], [9.787, -0.349, 27.915], [5.794, -0.343, 26.332], [1.948, 1.397, 26.82], [7.161, 1.989, 17.73], [5.823, 8.398, 28.279], [4.106, 6.504, 22.604], [7.199, 4.9, 26.816], [2.907, 4.936, 22.886], [8.315, 3.15, 26.537], [1.733, 1.482, 24.66], [3.385, 4.9, 28.343], [3.228, 1.36, 22.841], [7.202, 8.402, 26.815], [4.482, 8.596, 23.999], [9.754, 8.622, 24.214], [8.204, 8.065, 22.932], [7.454, 6.091, 16.963], [4.532, 6.644, 27.906], [1.947, 4.894, 26.819], [8.636, 8.4, 28.343], [9.072, -0.49, 20.521], [0.574, 4.902, 28.291], [7.199, 1.401, 26.822], [2.093, -0.364, 22.845], [7.462, -0.476, 23.066], [3.816, 3.176, 19.106], [4.483, 8.878, 21.152], [1.447, 4.785, 24.625], [6.87, 4.918, 24.637], [6.895, 8.269, 24.728], [9.168, 6.268, 23.533], [8.636, 1.4, 28.35], [5.823, 4.898, 28.283], [0.575, 1.397, 28.294], [3.064, 3.146, 26.534], [1.609, 6.62, 22.76], [5.468, 6.412, 17.138], [5.092, 6.253, 15.506], [9.854, 0.368, 22.223], [9.484, 8.343, 21.485], [0.918, 2.472, 20.058], [5.122, 0.487, 22.378], [4.418, 1.332, 24.518], [7.951, 7.72, 14.356], [8.968, 7.328, 18.762], [1.835, 2.227, 15.448], [10.533, -0.945, 19.141], [8.512, 6.254, 15.4], [8.767, 3.111, 21.327], [7.172, 9.011, 20.49], [2.799, 0.914, 15.904], [4.498, 1.6, 16.906], [1.743, 8.413, 24.643], [5.406, 8.077, 17.387], [1.152, 6.431, 18.883], [2.598, 4.887, 20.765], [5.584, 4.163, 17.252], [8.136, 2.615, 19.681], [1.301, 8.295, 19.184], [9.452, 3.769, 23.765], [6.351, 2.986, 19.807], [3.477, 2.398, 12.526], [8.074, 5.94, 19.18], [9.122, 1.243, 19.201], [6.764, 6.592, 22.646], [8.436, 5.692, 20.917], [2.548, 8.735, 18.163], [10.116, 6.411, 15.875], [2.405, 1.983, 19.404], [5.533, 2.593, 17.96], [7.424, 0.126, 13.995], [2.187, 0.972, 17.989], [0.464, 3.012, 24.276], [9.933, 9.749, 14.013], [5.727, -0.42, 20.745], [3.082, 1.061, 20.797], [6.996, 1.458, 24.677], [3.996, 3.209, 22.71], [2.453, 5.108, 18.984], [8.39, 9.367, 13.5], [3.936, 0.656, 14.428], [5.335, 0.362, 19.283], [6.344, 6.175, 19.2]]}, "run_times": ["melt and quench of 2 cells with the learned potential PET-MAD, 64 runs (192 atoms): 2,609 to 7,186 s each on 4 vCPUs (AMD EPYC, Intel Xeon).", "r²SCAN relaxation, 127 runs (192 atoms): 134 to 1,825 s each on 16 vCPUs (AMD EPYC, Intel Xeon).", "HSE06 single point, 4 runs (192 atoms): 673 to 874 s each on 16 vCPUs (AMD EPYC)."]}